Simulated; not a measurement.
{"formula": "Tl", "space_group": "P6_3/mmc", "property": "relaxed structure and ground state", "method": {"name": "rVV10", "program": "VASP 6.6.1", "in_general": "The crystal is relaxed with density functional theory in VASP, a plane-wave PAW code, using rVV10, a nonlocal van der Waals functional, with spin. DFT starts from a learned potential's guess (PET-MAD or PET-OMat) where that lies near the starting structure, and from the starting structure too where the guess goes far. A few collinear magnetic orders are tried wherever a moment survives, and the relaxation keeps the starting symmetry unless such an order lowers it. All this is at 0 K, for perfectly ordered crystals, without zero-point energy, spin–orbit coupling or a Hubbard U. VASP gives the energies, forces and stresses, and our own optimiser moves the atoms and the cell, with the stress corrected for the finite cutoff."}, "structure": {"cell": {"a": 3.587, "c": 5.65}, "sites": [["Tl", "2c", "1/3", "2/3", 0.25]], "relaxed_in": "rVV10", "starting_structure": "a measured one from the Crystallography Open Database", "before_relaxation": {"space_group": "P6_3/mmc", "cell": {"a": 3.456, "c": 5.525}, "sites": [["Tl", "2c", "1/3", "2/3", 0.25]]}}, "values": {"volume_Å3_per_atom": 31.47, "density_g_per_cm3": 10.78, "formation_energy_eV_per_atom": 0.0, "band_gap_eV": 0.0, "magnetic_order": "none"}, "measured": ["Measured at 297 K: a = 3.456 Å and c = 5.525 Å (Wyckoff, Crystal Structures, volume 1, 1963; COD 9008519). The relaxed volume is 10.2% larger."], "notes_on_the_results": {"notes": ["Relaxed Tl: space group P6_3/mmc, 2 atoms in the primitive cell, 31.47 Å³ per atom, 10.78 g/cm³", "Neighbours: Tl has 12 Tl (6 at 3.50 and 6 at 3.59 Å) [anticuboctahedron].", "Formation energy: 0.000 eV per atom, from hcp Tl (space group P6_3/mmc).", "Magnetism: no moments survive from a start with parallel spins.", "Band gap (rVV10): none, so it is a metal. The density of states at the Fermi level, averaged over about 0.1 eV, is 0.44 per eV per atom."]}, "run_times": {"this_calculation": ["VASP, rVV10 single point (2 atoms, 100 k-points, spin-polarised, light settings): 14 s on 16 vCPUs (Intel Xeon).", "The learned potential PET-OMat, finite-difference Hessian to precondition DFT's relaxation, 2 runs (2 atoms): 11 to 12 s each on 4 vCPUs (AMD EPYC).", "VASP, rVV10 relaxation, 2 runs (2 atoms): 91 s (847 k-points, 7 steps) and 2.3 min (2,250 k-points, 5 steps) on 16 vCPUs.", "VASP, rVV10 single point with band energies (2 atoms, 847 k-points, bands at 174 k-points): 52 s on 16 vCPUs (Intel Xeon).", "Together these used 81 vCPU-minutes."]}}